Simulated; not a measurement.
{"film": "amorphous Ga–Zn oxide (Ga:Zn = 1:5)", "defect": "one H in an oxygen vacancy", "method": "Plane-wave PAW DFT in VASP 6.6.1, with the potentials In_d, Ga_d_GW, Zn, O and H, at 450 eV, in a periodic amorphous cell of about 72 metal atoms, made self-consistent at the one k-point (¼, ¼, ¼). Each run begins with a rough one in PBEsol, which in a charged cell gives a BRMIX warning, as it starts from neutral atoms. Every run is a single point at a structure that r²SCAN relaxed in our DFT code, in a cell that a learned potential had quenched. A defect's structure is a minimum from a search about one site. It needn't be the lowest there, nor its charge the stable one. The cell has one defect for about 100 O, and a uniform background cancels any charge. Its O are matched to the perfect film's by the least movement, which also names any vacant site, and a distance from the defect is from the nearest of that site and its H. r²SCAN and LAK are meta-GGAs, and HSE06 is a screened hybrid. A quadrupole coupling, as NMR sees it, is C_Q = eQV_zz/h, where V_zz is the largest principal value in size of the electric field gradient at the nucleus, with the atoms at rest and no spin. η is that tensor's asymmetry, from 0 to 1, and near 1 the sign of C_Q means little. Q is 2.85783 for ²H, −25.58 for ¹⁷O, 772 for ¹¹⁵In, 107 for ⁷¹Ga and 122 for ⁶⁷Zn, in mb (Pyykkö, Mol. Phys. 116, 1328, 2018), the last good to 8%. The cores are frozen, so their polarisation is left out. The atoms described are any H, any hydroxyl's O, the nearest metal to any H on metal and, where electrons are trapped, the nearby metal or pair of metals whose spheres gain most s electrons in r²SCAN. Beside an H, those must also match the metals that hold the electrons in our DFT code. If that leaves no O or no metal, the most changed one is added, which is that within 4 Å whose 1s level the defect moves most, up or down. In, Ga and Zn count as bonded to O within 2.65, 2.35 and 2.5 Å, and to H within 2.45, 2.2 and 2.25, and H to O within 1.3.", "film's_making": "The film is modelled by 7 cubic, periodic and stoichiometric cells of 150 atoms, with no surface and no hydrogen of their own. A learned potential cooled each from a melt, at 30 K/ps from 1,900 to 700 K, at no pressure. Most compositions were cooled more slowly, but those like this one then tend to crystallise. 1 more of this film's cells was dropped for beginning to crystallise. r²SCAN relaxed the cells to zero pressure, though a cube keeps a shear stress of about 1 GPa, and aged them: it put a vacancy (neutral, and +2) or a proton at each O, or a hydride beside each metal atom, relaxed, undid that and relaxed again, and kept any form that was over 0.04 eV lower with no O–O or metal–metal bond. A wider search can still find lower ones. A sputtered or ALD film isn't made so, and its structure may differ.", "known_errors": "Against PySCF's r²SCAN with all electrons in 11 small molecules, the gradients at In, Ga and Zn were on average 10 to 12% too small with the usual potentials, and 2 to 4% with semicore ones, which free the next s and p shells. With either they were about 4% too small at O, and 3% too large at H. In four cells of amorphous InGaZnO₄, semicore potentials raised In's by 10%, Ga's by 9% and Zn's by 4%. No value here is corrected for that. In five defects' cells with the usual potentials, a cutoff of 600 eV or four k-points moved an element's in r²SCAN by under 1% on average. No larger cell was tried, and no second code has repeated a film.", "lab_check": "Against seven measured couplings of Zn, Ga and O in crystalline oxides and hydroxides, r²SCAN's median miss was 20%, which misses our bar of 15%, LAK's 20% and HSE06's 18%. r²SCAN's were 20 to 26% too small at three Ga, 43% at the one Zn, and up to 17% too large at three O. With semicore potentials, which we tried afterwards, its median miss was 18%. We found none at In or H, or in a film.", "series": "Quadrupole couplings: single H atoms in oxygen vacancies in amorphous Ga–Zn oxide (Ga:Zn = 1:5)", "cell": {"name": "cell 2, site 108, from a later search", "atoms_with_no_defect": "Ga12 Zn60 O78", "side_Å": 12.43, "film's_density_g/cm³": 5.27}, "charge": "−1", "hydrogen_is": "H on metal", "metals_about_the_vacant_site_in_the_perfect_film": "Zn4", "atoms_within_4_Å_of_the_defect_or_described_below,_by_their_numbers_in_this_cell,_xyz_in_Å": "the vacant site: 0.82 -1.06 -1.27; H 149: 0.00 0.00 0.00; Zn 43: -0.33 0.01 -1.69; Zn 17: 0.01 0.31 1.77; Zn 16: 0.06 -2.61 -1.89; Zn 69: 1.98 -1.36 -2.66; Zn 20: 0.67 -2.03 1.01; O 108: -0.84 -2.83 -0.08; O 123: 1.56 1.47 1.71; O 94: -1.70 1.19 1.87; O 100: -2.30 -0.63 -1.50; O 117: 2.41 -1.26 1.14; Ga 11: -1.77 2.41 0.54; O 114: -0.37 -1.44 2.68; O 127: -0.31 3.04 -0.45; O 148: 0.09 1.60 -2.83; Zn 68: 1.60 2.79 0.17; O 132: 2.33 -0.13 -4.09; O 77: -1.24 -2.72 -3.35; Zn 27: 3.17 0.46 1.05; O 81: 0.95 -4.39 -1.86; Zn 63: -2.67 -2.21 -0.46; O 90: 3.30 -2.91 -2.94; O 93: 4.00 0.38 -0.78; Zn 14: 2.19 -4.51 -0.37; O 146: 1.46 -3.83 1.30; Zn 59: -2.14 -2.21 2.42; O 88: -3.19 2.23 -0.58", "about_this_form": ["The perfect film here is a lower form of the cell, to which the search for this defect led.", "Its H is bonded as at charge +1, and metals nearby trap the two further electrons. Except in Ga-rich films with no In, such forms nearly always lie over their site's form at +1 in HSE06, even with the Fermi level at the conduction edge."], "nuclei": [{"nucleus": "²H of atom 149", "is": "an H on metal", "neighbours_(and_how_many_O_each_metal_has)": "Zn at 1.72 Å (2 O), Zn at 1.80 Å (3 O); nearest O at 2.75 and 2.79 Å", "C_Q_MHz": {"r²SCAN": 0.062, "LAK": 0.064, "HSE06": 0.066}, "η": {"r²SCAN": 0.11, "LAK": 0.12, "HSE06": 0.12}}, {"nucleus": "¹⁷O of atom 93", "is": "the most changed O within 4 Å", "neighbours_(and_how_many_O_each_metal_has)": "Ga at 1.84 Å (4 O), Zn at 1.91 Å (4 O), Zn at 2.02 Å (4 O)", "from_the_defect_Å": 3.53, "in_the_perfect_film": "Ga at 1.90 Å (4 O), Zn at 1.98 Å (4 O), Zn at 2.14 Å (4 O), Zn at 2.20 Å (4 O)", "moved_from_there_Å": 0.27, "in_the_perfect_film_in_r²SCAN": {"C_Q_MHz": 3.04, "η": 0.2}, "C_Q_MHz": {"r²SCAN": -3.01, "LAK": -2.82, "HSE06": -3.17}, "η": {"r²SCAN": 0.82, "LAK": 0.83, "HSE06": 0.8}}, {"nucleus": "⁶⁷Zn of atom 43", "is": "the nearest metal to an H on metal", "neighbours": "O at 2.00 and 2.08 Å; H at 1.72 Å; nearest metal Zn at 2.65 Å", "from_the_defect_Å": 1.62, "in_the_perfect_film": "O at 1.93, 1.96 and 2.00 Å; nearest metal Zn at 2.92 Å", "moved_from_there_Å": 0.43, "in_the_perfect_film_in_r²SCAN": {"C_Q_MHz": 43.4, "η": 0.25}, "C_Q_MHz": {"r²SCAN": -13.3, "LAK": -13.2, "HSE06": -13.5}, "η": {"r²SCAN": 0.68, "LAK": 0.62, "HSE06": 0.6}}, {"nucleus": "⁶⁷Zn of atom 69", "is": "a metal with a share of the trapped electrons", "neighbours": "O at 1.92 and 2.05 Å; nearest metal Zn at 2.41 Å", "from_the_defect_Å": 1.84, "in_the_perfect_film": "O at 1.96, 2.00, 2.13 and 2.14 Å; nearest metal Zn at 2.98 Å", "moved_from_there_Å": 0.86, "s_electrons_gained_in_r²SCAN": 0.16, "in_the_perfect_film_in_r²SCAN": {"C_Q_MHz": -12.9, "η": 0.54}, "C_Q_MHz": {"r²SCAN": 39.6, "LAK": 40.5, "HSE06": 40.7}, "η": {"r²SCAN": 0.61, "LAK": 0.61, "HSE06": 0.62}}, {"nucleus": "⁶⁷Zn of atom 16", "is": "a metal with a share of the trapped electrons", "neighbours": "O at 1.95, 1.99 and 2.04 Å; nearest metal Zn at 2.41 Å", "from_the_defect_Å": 1.83, "in_the_perfect_film": "O at 1.91, 1.93, 1.97 and 2.05 Å; nearest metal Zn at 2.83 Å", "moved_from_there_Å": 0.22, "s_electrons_gained_in_r²SCAN": 0.07, "in_the_perfect_film_in_r²SCAN": {"C_Q_MHz": 20.5, "η": 0.14}, "C_Q_MHz": {"r²SCAN": 12.5, "LAK": 13.0, "HSE06": 13.3}, "η": {"r²SCAN": 0.03, "LAK": 0.14, "HSE06": 0.16}}], "other_atoms_within_4_Å": {"columns": "the atom (and its neighbours), its distance from the defect in Å, C_Q in MHz in the perfect film in r²SCAN, the same here in r²SCAN, LAK and HSE06, and η here in r²SCAN", "rows": ["Zn 17 (3 O and 1 H, was 3 O) 1.80 49.9 21.4 21.3 21.5 0.72", "Zn 20 (4 O, was 5 O) 2.37 -22.5 19.6 20.1 -20.6 0.98", "O 108 (Zn4) 2.70 -0.85 1.76 1.68 1.81 0.75", "O 123 (Zn4) 2.74 -3.86 -2.82 -2.82 -2.87 0.77", "O 94 (GaZn2) 2.79 4.36 4.78 4.45 4.98 0.74", "O 100 (Zn4) 2.82 -3.55 -3.04 -2.96 -3.08 0.64", "O 117 (Zn3) 2.91 4.55 4.67 4.21 4.88 0.42", "Ga 11 (4 O) 3.04 -14.4 18.0 18.1 18.7 0.74", "O 114 (Zn4) 3.06 2.97 3.07 2.96 3.13 0.92", "O 127 (Ga2Zn2, was Ga2Zn) 3.09 4.46 3.72 3.54 3.84 0.89", "O 148 (GaZn2) 3.17 5.56 5.66 5.26 5.86 0.39", "Zn 68 (4 O) 3.22 -17.0 -18.8 -19.1 -19.7 0.35", "O 132 (Zn4) 3.33 -1.90 1.78 1.74 1.84 0.43", "O 77 (GaZn2) 3.36 4.54 4.34 4.02 4.56 0.71", "Zn 27 (4 O) 3.37 -34.7 29.0 29.5 29.3 0.69", "O 81 (Zn4) 3.38 -1.56 -1.68 -1.58 -1.67 0.58", "Zn 63 (4 O) 3.49 -14.1 -15.3 -15.5 -16.0 0.71", "O 90 (Zn4) 3.52 -3.09 2.45 2.35 2.47 0.70", "Zn 14 (4 O) 3.82 -13.6 -14.5 -14.7 -15.1 0.50", "O 146 (Zn5) 3.83 -1.96 -1.86 -1.82 -1.89 0.53", "Zn 59 (3 O) 3.91 44.5 49.5 50.3 50.3 0.51", "O 88 (GaZn2) 3.94 -4.47 -4.74 -4.54 -4.93 0.77"]}, "run_times": ["r²SCAN ground state, with core levels and field gradients, in VASP, 2 runs (150 atoms): 398 to 549 s each on 16 vCPUs (AMD EPYC, Intel Xeon).", "LAK ground state, with core levels and field gradients, in VASP (150 atoms): 536 s on 16 vCPUs (AMD EPYC).", "HSE06 ground state, with core levels and field gradients, in VASP (150 atoms): 2,504 s on 16 vCPUs (AMD EPYC)."]}